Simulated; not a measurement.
{"formula": "Gd2Ni12P7", "space_group": "P-6", "property": "plasma frequency and Fermi velocity", "method": {"name": "r²SCAN", "program": "The DFT code and BoltzTraP2 26.3.1", "known_error": "In our tests on 28 metals, its plasma frequencies missed the measured ones by 13% in the median and were mostly too high, most of all in the magnets Fe and FeSn, at 1.7 and 2.6 times the measured."}, "notes": ["BoltzTraP2 interpolated the bands from 120 irreducible k-points. The sums over the Fermi surface are at 300 K, without spin–orbit coupling. The plasma frequency is Drude's, unscreened. All electrons are taken to have one mean free path λ, which isn't calculated. Correlations that make electrons heavier are left out.", "These are the figures of the magnetic order that is given, and can change much with that order.", "The remaining notes are on the crystal's structure and ground state.", "r²SCAN can choose the wrong magnetic order in a metal."], "structure": {"cell": {"a": 8.992, "c": 3.686}, "sites": [["Gd", "1a", 0, 0, 0], ["Gd", "1d", "1/3", "2/3", 0.5], ["Ni", "3j", 0.099, 0.394, 0], ["Ni", "3j", 0.3935, 0.2108, 0], ["Ni", "3k", 0.0469, 0.7626, 0.5], ["Ni", "3k", 0.5476, 0.1211, 0.5], ["P", "1e", "2/3", "1/3", 0], ["P", "3j", 0.0727, 0.6298, 0], ["P", "3k", 0.2647, 0.0381, 0.5]], "relaxed_in": "r²SCAN", "starting_structure": "a calculated one from the Open Quantum Materials Database"}, "values": {"plasma_frequency_eV": 1.92, "rms_fermi_velocity_1e5_m_per_s": 1.91, "resistivity_times_mean_free_path_1e-16_ohm_m2": 28.6, "lowest_plasma_frequency_eV": 1.24, "highest_plasma_frequency_eV": 2.83, "resistivity_times_mean_free_path_along_best_axis_1e-16_ohm_m2": 14.2, "resistivity_times_mean_free_path_along_worst_axis_1e-16_ohm_m2": 57.9, "spin_polarisation_of_current_percent": 4}, "ground_state": {"method": "r²SCAN", "program": "dft", "energy_above_hull_meV_per_atom": 0, "magnetic_order": "ferrimagnetic", "kind_of_order_is_decided_in_this_method": false}, "notes_on_the_results": {"notes": ["The plasma frequency is 1.24 eV in the ab plane and 2.83 along c, with a root mean square of 1.92.", "The resistivity times λ is 57.9 × 10⁻¹⁶ Ω m² in the ab plane and 14.2 along c, with a harmonic mean of 28.6.", "The mean plasma frequency is 1.39 eV for the spin of the positive moments and 1.34 eV for the spin of the negative moments, which add in squares. In these sums the two spins have 0.23 and 0.25 states per eV and atom, with root-mean-square velocities of 1.98 and 1.84 × 10⁵ m/s. With one relaxation time, the current's spin polarisation is 4%, in favour of the spin of the positive moments.", "The remaining notes are on the crystal's structure and ground state.", "Its opposed Gd moments are equal, as in an antiferromagnet, and it counts as ferrimagnetic only because no symmetry relates their sites."]}, "run_times": {"this_property": ["r²SCAN single point with band energies, 3 runs (21 atoms, 504 k-points, spin-polarised): from 48 s (bands at 42 k-points) to 3.2 min (bands at 320 k-points) on 16 vCPUs (AMD EPYC), summing to 5.3 min.", "BoltzTraP2, band interpolation and Boltzmann transport, 2 runs (21 atoms, 16 bands): 5 s (42 irreducible k-points) and 5 s (120 irreducible k-points) on 4 vCPUs (AMD EPYC).", "Together these used 85 vCPU-minutes."]}}